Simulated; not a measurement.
{"formula": "SrCaZnAsP", "space_group": "Cmc2_1", "property": "surface energy and band edges", "of": {"face": "(0 1 0)", "termination": "Sr, with As at 0.57 Å beneath it as cut"}, "method": {"name": "r²SCAN on a slab, with HSE06 for the band edges that are marked so", "program": "dft", "known_error": "In our tests on ten faces, ionisation energies were on average 0.4 eV off in HSE06 and 0.8 in r²SCAN, and up to 1.1 and 1.7 too low (MgO), and seven faces' affinities 0.3 and 0.4 eV off on average, and up to 0.9 and 1.2; the surface energy is untested."}, "notes": ["The band edges are the crystal's own, and leave out the face's states in the gap.", "The cut breaks 13.8 Sr–As (3.12 Å) bonds per nm², for the two new faces together.", "The slab is bare and stoichiometric. A learned potential (PET-OMat) chose its cut and starting positions, from which r²SCAN relaxed it, with its middle held. A reconstruction may have been missed.", "The remaining notes are on the crystal's structure and ground state.", "The gap in r²SCAN is typically 20 to 30% too narrow, by our tests."], "values": {"surface_energy_J_per_m2": 0.86, "ionisation_energy_eV": 2.86, "electron_affinity_eV": 1.73, "ionisation_energy_hse06_eV": 3.06, "electron_affinity_hse06_eV": 1.61, "gap_at_face_eV": 1.02, "empty_surface_states_below_conduction_bottom_eV": 0.1, "tensile_surface_stress_averaged_over_directions_N_per_m": 0.5, "outer_atoms_move_out_from_slab_middle_A": {"Sr": -0.22}}, "structure": {"cell": {"a": 4.223, "b": 16.565, "c": 6.88}, "sites": [["Sr", "4a", 0, 0.1988, 0], ["Ca", "4a", 0, 0.0244, 0.2975], ["Zn", "4a", 0, 0.4095, 0.1443], ["As", "4a", 0, 0.1642, 0.5471], ["P", "4a", 0, 0.443, 0.5058]], "relaxed_in": "r²SCAN", "starting_structure": "a calculated one from the Open Quantum Materials Database", "slab": {"atoms": 30, "thickness_A": 24.8, "surface_cell": {"a": 4.22, "b": 6.88, "gamma": 90.0}}}, "ground_state": {"method": "r²SCAN", "program": "dft", "energy_above_hull_meV_per_atom": 0, "magnetic_order": "none"}, "run_times": {"this_property": ["The learned potential PET-OMat, first guess at the structure, which DFT may not use (10 atoms): 9 s on 4 vCPUs (AMD EPYC).", "The learned potential PET-OMat, screening and relaxations of candidate slabs, 4 runs (at most 128 atoms): from 36 s (1 face) to 3.0 min (13 faces) on 16 vCPUs, summing to 5.3 min.", "r²SCAN single point, 10 runs: from 12 s (10 atoms, 160 k-points) to 2.3 min (30 atoms, 91 k-points, cell with vacuum) on 16 vCPUs (AMD EPYC), summing to 9.2 min.", "r²SCAN single point, 6 runs: from 16 s (10 atoms, 60 k-points) to 1.9 min (50 atoms, 3 k-points, cell with vacuum) on 4 vCPUs, summing to 5.2 min.", "r²SCAN relaxation in a fixed cell, 4 runs (cell with vacuum): from 15 s (20 atoms, 12 k-points, 4 steps) to 2.0 min (80 atoms, 8 k-points, 7 steps) on 16 vCPUs (AMD EPYC), summing to 3.2 min.", "r²SCAN single point with band energies, 2 runs (cell with vacuum): 63 s (30 atoms, 35 k-points, bands at 26 k-points) and 3.7 min (80 atoms, 10 k-points, bands at 14 k-points) on 16 vCPUs (AMD EPYC).", "r²SCAN single point with band energies, 2 runs (10 atoms, bands at 1 k-point): 9 s (36 k-points) and 16 s (80 k-points) on 4 vCPUs (AMD EPYC).", "HSE06 single point with band energies (10 atoms, 80 k-points, bands at 2 k-points): 34 s on 16 vCPUs (AMD EPYC).", "HSE06 single point, 2 runs (cell with vacuum): 44 s (20 atoms, 12 k-points) and 1.8 min (50 atoms, 3 k-points) on 16 vCPUs (AMD EPYC).", "Together these used 7.2 vCPU-hours.", "These runs were for 4 cuts of its faces together."]}}